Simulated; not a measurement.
{"formula": "CaPd2Au", "space_group": "R-3m", "property": "Mössbauer parameters", "of": {"nucleus": "197Au"}, "method": {"name": "r²SCAN", "program": "dft", "known_error": "Those of linear gold(I) were 11 to 38% too small, and those of square-planar gold(III) up to 1.9 mm/s off, most of all where the measured one is near zero."}, "notes": ["Spin–orbit coupling is left out, which can move the gradients at and beside Au. In our tests it moved some heavy elements' by next to nothing, and Bi's in Bi₂Se₃ by over half.", "The line was fitted to shifts from −1.47 to +2.45 mm/s, so one outside that range may be further off."], "caution": "The crystal's structure or ground state is in some doubt; see the notes after the results.", "values": {"sites": {"Au1": {"isomer_shift_mm_per_s": null, "quadrupole_splitting_mm_per_s": -3.23, "Vzz_1e21_V_per_m2": -30.5, "asymmetry": 0, "Vzz_axis": "along c"}, "Au2": {"isomer_shift_mm_per_s": null, "quadrupole_splitting_mm_per_s": -2.51, "Vzz_1e21_V_per_m2": -23.6, "asymmetry": 0, "Vzz_axis": "along c"}}}, "structure": {"cell": {"a": 5.439, "c": 26.831}, "sites": [["Ca", "3a", 0, 0, 0], ["Ca", "6c", 0, 0, 0.1389], ["Pd", "18h", 0.1649, 0.8351, 0.2485], ["Au", "3b", 0, 0, 0.5], ["Au", "6c", 0, 0, 0.3332]], "relaxed_in": "r²SCAN", "starting_structure": "a guess, made by putting other elements into another crystal's structure, and relaxing or resizing it with learned potentials"}, "ground_state": {"method": "r²SCAN", "program": "dft", "energy_above_hull_meV_per_atom": 0, "magnetic_order": "none"}, "notes_on_the_results": {"notes": ["The parameters are for atoms at rest. Velocities are for the γ ray of 77.3 keV. The splitting has the sign of eQVzz, for the ground level's tabulated quadrupole moment Q of +547 mb (Stone, IAEA, INDC(NDS)-0833, 2021). A site's number counts its element's sites in the structure's order.", "At Au1 the isomer shift comes out as +3.96 mm/s.", "At Au2 the isomer shift comes out as +3.02 mm/s.", "By Löwdin's projections in the DFT code, Au1's d orbitals hold 9.66 electrons, and dxy + dx²−y² − (dxz + dyz)/2 − dz² is +0.04, with z along the axis of Vzz; Au2's d orbitals hold 9.72 electrons, and dxy + dx²−y² − (dxz + dyz)/2 − dz² is +0.04, with z along the axis of Vzz. These counts move charge from anions to cations, so they compare only between sites with like neighbours, and to about 0.03 electron. A positive imbalance makes Vzz more positive, but uneven p orbitals, which aren't counted, often outweigh it.", "The isomer shift is against a source in Pt, from the density at the nucleus by a straight line that is fitted to the measured shifts of 12 sites. It misses those by nearly a fifth of their range, so the shift isn't given as a value.", "The remaining notes are on the crystal's structure and ground state.", "Learned potentials relaxed some other structures of this formula and put them higher, and DFT didn't calculate them, so one may still be lower."]}, "run_times": {"this_property": ["r²SCAN single point with electric field gradients (12 atoms, 864 k-points): 99 s on 4 vCPUs (Intel Xeon).", "r²SCAN single point with electric field gradients on a coarser k-mesh as a check (12 atoms, 500 k-points): 94 s on 4 vCPUs (Intel Xeon).", "r²SCAN single point (12 atoms, 500 k-points): 40 s on 4 vCPUs (AMD EPYC).", "Together these used 16 vCPU-minutes."]}}